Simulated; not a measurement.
{"formula": "Na3SbS4", "space_group": "P-42_1c", "property": "lattice thermal conductivity", "of": {"temperature_K": 600}, "method": {"name": "the phonons' Boltzmann equation with three-phonon, four-phonon and isotope scattering, and wave-like tunnelling between branches, on forces from r²SCAN", "program": "The DFT code, phono3py 4.13 and FourPhonon 1.3, with our own scripts for the force constants", "known_error": "In our tests near 300 K, some in PBEsol, crystals that were too anharmonic for this method or had imaginary modes came out at 0.3 to 4 times the measured value."}, "notes": ["An element's sites are numbered in the order in which the structure lists them.", "Wavevectors q are in the reciprocal axes of the conventional cell.", "The values leave out spin–orbit coupling.", "The remaining notes are on the crystal's structure and ground state.", "The gap in r²SCAN is typically 20 to 30% too narrow, by our tests."], "caution": "Some of these results are doubtful; see the notes after them.", "values": {"conductivity_W_per_m_K": null}, "structure": {"cell": {"a": 7.133, "c": 7.34}, "sites": [["Na", "2a", 0, 0, 0], ["Na", "4d", 0, 0.5, 0.0783], ["Sb", "2b", 0, 0, 0.5], ["S", "8e", 0.1702, 0.2104, 0.3191]], "relaxed_in": "r²SCAN", "starting_structure": "a measured one from the Crystallography Open Database"}, "ground_state": {"method": "r²SCAN", "program": "dft", "energy_above_hull_meV_per_atom": 0, "magnetic_order": "none"}, "notes_on_the_results": {"notes": ["The conductivity isn't settled, since in displacements as large as thermal motion's at 600 K the cubic forces are 30.6% of the harmonic ones, and we trust force constants of the lattice at rest only up to 30%. The fitted force constants give no imaginary phonon.", "Its phonons' widths are on average 44.7% of their frequencies, counting none as over 100%, where we trust this perturbation theory only up to 8%. Without four-phonon scattering, whose calculated rates are unsure once they are so high, the mean width would be 22.9%. The solution itself came to 0.33 W/(m K), as a mean over directions. That and the figures below may be far off, and count as no values. In our tests, crystals that were too anharmonic mostly came out at 0.4 to 0.9 times their measured conductivities, but CuI at 4 times. The force constants were fitted to the forces in 86 randomly displaced supercells, with Born charges found by perturbation theory with r²SCAN.", "By direction, the solution came to 0.35 W/(m K) in the plane of a and b, and 0.30 along c.", "The heat capacity is 1.74 MJ/(m³ K). In displacements as large as classical thermal motion's, the cubic forces are 31% of the harmonic ones. The strongest bonds set that figure, which says little of a loosely held atom. Over all the modes, most of which carry little heat, the phonons' widths are on average 44.7% of their frequencies, and would be 22.9% without four-phonon scattering. Four-phonon collisions make 54% of the scattering of those that carry the heat.", "Half of the heat is carried by phonons below 66 cm⁻¹, and nine tenths below 213, in a spectrum that reaches 402 and whose widest gap runs from 237 to 363. Half is carried by free paths of over 0.17 nm, in modes that hold 8.6% of the heat capacity. Half is carried by phonons that are faster than 1.3 km/s, and half by those that live longer than 0.14 ps. These medians follow whichever modes still carry the heat, so more scattering can raise them.", "By frequency, in steps of 50 cm⁻¹ from zero, the shares of the heat are 40, 25, 11, 9, 8, 0, 0 and 7%. By branch, counted from the lowest at each wavevector, the first 6 carry 8, 16, 13, 6, 4 and 2%, and the other 42 together 50%.", "These are the 8 modes with the largest shares of the heat on this mesh of 567 wavevectors, each with its number of equivalent wavevectors, its frequency, speed and lifetime, and their joint share: branch 2 at q = (1/9, 0, 0), ×4, 10 cm⁻¹, 1.9 km/s, 3.5 ps, 3.7%; branch 2 at q = (1/9, 1/9, 1/7), ×8, 21 cm⁻¹, 2.3 km/s, 0.95 ps, 2.8%; branch 2 at q = (1/9, 1/9, 0), ×4, 19 cm⁻¹, 2.5 km/s, 1.0 ps, 1.7%; branch 2 at q = (1/9, 0, 1/7), ×8, 16 cm⁻¹, 1.9 km/s, 0.71 ps, 1.7%; branch 3 at q = (1/9, 0, 0), ×4, 20 cm⁻¹, 3.7 km/s, 0.27 ps, 1.1%; branch 3 at q = (0, 0, 1/7), ×2, 23 cm⁻¹, 3.4 km/s, 0.47 ps, 1.1%; branch 1 at q = (1/9, 0, 0), ×4, 8 cm⁻¹, 1.8 km/s, 1.1 ps, 1.1%; branch 3 at q = (1/3, 2/9, 1/7), ×16, 45 cm⁻¹, 1.9 km/s, 0.36 ps, 1.1%. The modes nearest Γ also stand for the longer waves that the mesh misses, so their shares, and those of the lowest frequencies, depend on the mesh. The four-phonon rates are sampled at random, so the lifetime and share of a mode that is scattered mostly that way can be far off.", "It would be 24% higher without four-phonon scattering, the same with one isotope of each element, and the same by relaxation times, which treat every collision as resisting the flow. Tunnelling between modes gives 87% of it, or 0.29 W/(m K), which is left out of the shares of the heat above. In grains of 100 nm, whose walls scatter every phonon, it is 0.33 W/(m K), or 100% as much. That includes 0.29 W/(m K) of tunnelling, which was calculated again with the walls' scattering added to the modes' widths. Of the heat in those grains, tunnelling aside, half is carried below 67 cm⁻¹ and nine tenths below 213, and the lowest three branches carry 37%. With tunnelling, the conductivity within such a grain is 0.35 W/(m K) along a, 0.35 along b and 0.30 along c. Tunnelling isn't calculated again for the mean values without four-phonon scattering and with one isotope of each element, but is held at 0.29 W/(m K).", "By the fitted force constants, the lowest optical mode at Γ is 26 cm⁻¹, moving the atoms mostly perpendicular to c, with 58% of its kinetic energy on Na (45% on Na1 and 13% on Na2) and 38% on S; and the lowest mode of the waves that double the cell, at Z, is 27 cm⁻¹, moving the atoms mostly perpendicular to c, with 59% of its kinetic energy on Na (37% on Na1 and 22% on Na2), 31% on S and 11% on Sb. Under 40 cm⁻¹ the fit can be off by tens of cm⁻¹, and can hide a weak instability. A mode can be low because its atoms are heavy, so these shares needn't show which atom is held most loosely.", "At 600 K its phonons are strongly damped. Heat then also shifts their frequencies, which is left out, and can change the value by a third or more.", "A separate calculation of its harmonic spectrum, by frozen waves, found no imaginary mode at its own wavevectors."]}, "run_times": {"this_property": ["Drawing of randomly displaced supercells: 2 s on 4 vCPUs (AMD EPYC).", "r²SCAN single point, 90 runs: from 5 s (48 atoms, 2×2×2 k-mesh) to 36 s (64 atoms, 4 k-points) on 16 vCPUs, summing to 20 min.", "r²SCAN DFPT permittivity and Born charges with their ground state (16 atoms, 48 k-points, further k-points of its own for the field's response): 15 s on 16 vCPUs (AMD EPYC).", "phono3py and FourPhonon, phonon Boltzmann transport with three-phonon scattering and randomly sampled four-phonon processes, after a fit of force constants to given forces (16 atoms, 567 three-phonon q-points): 3.9 min on 16 vCPUs (Intel Xeon).", "Together these used 6.5 vCPU-hours."]}}